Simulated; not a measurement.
{"formula": "Ca2MgI6", "space_group": "P-31m", "property": "refractive index and optical absorption", "method": {"name": "r²SCAN with spin–orbit coupling, by independent particles, with the shift that would give HSE06's gap without the coupling, and without excitons, local fields or phonons", "program": "dft", "known_error": "In our tests it missed 15 measured gaps of compounds of Tl, Pb or Bi by 0.4 eV on average, mostly too low, and eight refractive indices were 4% too high."}, "notes": ["Each transition is smeared by 0.1 eV, which limits how well an onset is placed.", "Local fields would lower the index and the absorption most for light polarised perpendicular to its layers. In our tests on four layered semiconductors, that index less the one within the layers was 0.2 to 0.6 too high, so a large birefringence may be half the real one, and a small one many times too small or of the wrong sign.", "The onsets rest on HSE06's gap, which is too narrow in such halides, and leave out excitons, which lower a real edge and so take back part of that error. In our tests on five, that gap lay from 1.5 eV under the measured edge of absorption to 0.3 above it.", "The remaining notes are on the crystal's structure and ground state.", "The gap of a halide in r²SCAN+rVV10 is typically 25 to 35% too narrow, by our tests.", "With spin–orbit coupling a gap in r²SCAN+rVV10 is usually too narrow, so it needn't be nearer the real one than the gap without."], "values": {"refractive_index_at_long_wavelengths": 1.98, "electronic_permittivity": 3.91, "refractive_index_at_589_nm": 2.04, "refractive_index_at_589_nm_by_polarisation": {"across c": 2.05, "along c": 2.01}, "birefringence_at_long_wavelengths": 0.03, "birefringence_at_589_nm": 0.036, "abbe_number": 22, "onset_of_direct_absorption_at_1_per_μm_eV": 4.32, "onset_above_band_gap_eV": 0.26, "onset_of_direct_absorption_at_10_per_μm_eV": 4.98, "direct_absorption_at_589_nm_per_μm": 0, "efficiency_of_an_ideal_solar_cell_0.5_μm_thick_by_direct_absorption_percent": 0.0}, "structure": {"cell": {"a": 7.57, "c": 6.966}, "sites": [["Ca", "2c", "1/3", "2/3", 0], ["Mg", "1a", 0, 0, 0], ["I", "6k", 0.3162, 0, 0.2487]], "relaxed_in": "r²SCAN+rVV10", "starting_structure": "a calculated one from the Alexandria database"}, "ground_state": {"method": "r²SCAN+rVV10", "program": "dft", "energy_above_hull_meV_per_atom": 10, "magnetic_order": "none"}, "notes_on_the_results": {"notes": ["Every transition is moved up by 0.39 eV, which without the coupling would make the least direct gap 4.42 eV, as in HSE06. The coupling narrows r²SCAN's least direct gap by 0.29 eV, to 3.74 eV, which the shift makes 4.13 eV. It narrows r²SCAN's band gap by 0.29 eV, and the same change turns the 4.35 eV in HSE06 into 4.06 eV.", "Some polarisation reaches 1 per μm at 4.29 eV, and at 4.67 eV all of them do, a spread of 0.37 eV. By axis, it is first reached at 4.29 eV across c and 4.67 eV along c.", "Up to 11 eV, the mean ε₂, smoothed by 0.1 eV, has a peak of 7.9 at 7.6 eV.", "Without the coupling, by the same functional and shift, absorption would reach 1 per μm at 4.64 eV, which is 0.29 eV above its band gap of 4.35 eV; the spread between polarisations would be 0.22 eV; the index at 589 nm would be 2.03; the Abbe number would be 23.2; a film's efficiency would be 0.0%."]}, "run_times": {"this_property": ["r²SCAN single point, 2 runs (9 atoms): 8 s (36 k-points) and 15 s (150 k-points) on 4 vCPUs (Intel Xeon).", "r²SCAN single point with band energies, 3 runs (9 atoms, 36 k-points): from 11 s (bands at 6 k-points) to 22 s (bands at 39 k-points) on 4 vCPUs (Intel Xeon), summing to 47 s.", "HSE06 single point with band energies (9 atoms, 3×3×3 k-mesh, bands at 6 k-points): 37 s on 16 vCPUs (Intel Xeon).", "r²SCAN+SOC single point with band energies (9 atoms, 36 k-points, with a search for the band edges over many further k-points): 23 s on 16 vCPUs (Intel Xeon).", "r²SCAN+SOC single point with independent-particle optics (9 atoms, 4×4×4 k-mesh, 16×16×16 k-mesh for the optics, 270 bands): 26 min on 16 vCPUs (Intel Xeon).", "r²SCAN single point with independent-particle optics (9 atoms, 4×4×4 k-mesh, 16×16×16 k-mesh for the optics, 135 bands): 74 s on 16 vCPUs (AMD EPYC).", "r²SCAN single point with independent-particle optics (9 atoms, 4×4×4 k-mesh, 135 bands, k·p interpolation between the k-points): 2.0 min on 4 vCPUs (Intel Xeon).", "Together these used 7.7 vCPU-hours."]}}